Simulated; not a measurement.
{"formula": "RbCO2F", "space_group": "P2_1/m", "property": "relaxed structure and formation energy", "method": {"name": "r²SCAN", "program": "dft", "known_error": "On oxides and halides in our tests, it missed measured formation enthalpies by 0.07 eV per atom and volumes by 1% on average. Its competing phases and elements may have used any of our builds. Put on one zero, their energies agreed within 0.13 meV per atom in nine of ten, but about one magnetic run in fifty ended in another state."}, "notes": ["A learned potential took the relaxation's first steps, and DFT finished it. No distortion of lower symmetry was looked for, except any that an order of spins or orbitals brings, so the crystal may be unstable against one.", "The hull is built from a list of measured and predicted phases of these elements, in the same method. Most of those were relaxed by a learned potential and then loosely by DFT, which in a few left the potential's cell as it was.", "The formation energy is relative to bcc Rb, graphite, O₂ molecules and F₂ molecules.", "Our list of phases has no other structure of this formula, so none was compared.", "The gap in r²SCAN is typically 20 to 30% too narrow, by our tests."], "structure": {"cell": {"a": 4.685, "b": 5.721, "c": 7.102, "beta": 107.21}, "sites": [["Rb", "2e", 0.0917, 0.25, 0.2752], ["C", "2e", 0.4809, 0.25, 0.7356], ["O", "4f", 0.385, 0.052, 0.6967], ["F", "2e", 0.7972, 0.25, 0.8559]], "relaxed_in": "r²SCAN", "before_relaxation": {"source": "a calculated one, made by putting other elements into a structure from the Materials Project or the Crystallography Open Database and relaxing it with the learned potential PET-OMat", "space_group": "P2_1/m", "cell": {"a": 4.775, "b": 5.85, "c": 7.307, "beta": 107.33}, "sites": [["Rb", "2e", 0.0914, 0.25, 0.2733], ["C", "2e", 0.4771, 0.25, 0.7369], ["O", "4f", 0.3856, 0.0539, 0.6973], ["F", "2e", 0.7922, 0.25, 0.8645]]}}, "values": {"formation_energy_eV_per_atom": -1.953, "energy_above_hull_meV_per_atom": 14, "cohesive_energy_eV_per_atom": 4.94, "band_gap_eV": 5.8, "gap_is_direct": false, "least_direct_gap_eV": 5.89, "density_g_per_cm3": 2.71, "volume_Å3_per_atom": 18.19, "magnetic_order": "none", "dimensions_of_bonding": 3, "is_polar": false, "nearest_neighbours_Å": {"C–O": 1.22, "C–F": 1.48, "Rb–O": 2.88}, "neighbours": {"Rb": "6 O (2 at 2.88, 2 at 2.96 and 2 at 3.11 Å) and 3 F (1 at 2.89 and 2 at 3.10 Å)", "C": "2 O at 1.22 Å (136° apart) and 1 F at 1.48 Å", "O": "1 C at 1.22 Å and 3 Rb (1 at 2.88, 1 at 2.96 and 1 at 3.11 Å)", "F": "1 C at 1.48 Å and 3 Rb (1 at 2.89 and 2 at 3.10 Å)"}, "shortest_distances_of_other_pairs_Å": {"Rb–C": 3.24}, "lowest_mixture_of_other_formulas": [{"formula": "CO2", "space_group": "Pa-3", "share_of_atoms": 0.6, "formation_energy_eV_per_atom": -1.365, "structure_is_from": "the Materials Project"}, {"formula": "RbF", "space_group": "Fm-3m", "share_of_atoms": 0.4, "formation_energy_eV_per_atom": -2.87, "structure_is_from": "the Materials Project"}], "energy_above_that_mixture_meV_per_atom": 14}, "notes_on_the_results": {"notes": ["No moments survive from a start with parallel spins.", "The band gap is indirect, from the zone-boundary point k = (0.5, 0, 0) to Γ. The least direct gap lies at Γ. Here k is in the reciprocal axes of the conventional cell."]}, "run_times": {"relaxation_and_ground_state": ["The learned potential PET-MAD, first guess at the structure, which DFT may not use (10 atoms): 12 s on 4 vCPUs (Intel Xeon).", "r²SCAN single point, 2 runs (10 atoms): 5 s (48 k-points, spin-polarised) and 15 s (200 k-points) on 4 vCPUs.", "r²SCAN relaxation (10 atoms, 48 k-points, 11 steps): 9 s on 4 vCPUs (AMD EPYC 9R45).", "r²SCAN single point with band energies, 2 runs (10 atoms, 48 k-points): 12 s (bands at 37 k-points) and 23 s (bands at 120 k-points) on 4 vCPUs (Intel Xeon).", "Together these used 5.1 vCPU-minutes."]}}